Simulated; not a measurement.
{"formula": "MgF2", "space_group": "P4_2/mnm", "property": "the elastic constants, and the bulk, shear and Young's moduli, in HSE06+D3", "method": {"name": "small strains in HSE06, starting from the crystal as relaxed in HSE06+D3", "program": "dft", "run_in": "HSE06+D3", "as_run": ["The DFT code strained the relaxed crystal in HSE06+D3. Its stresses are corrected for a coarse k-mesh by runs of r²SCAN+rVV10."], "in_general": "The crystal is relaxed in HSE06, with D3 dispersion if its ground state is in HSE06+D3 or has layers, chains or molecules, and strained slightly along each independent direction, in its magnetic order. Each cell's atoms are relaxed on a coarse k-mesh, and r²SCAN's change of stress on a fine one corrects for that, except in magnetic, correlated or nearly gapless insulators. The moduli are Hill's means at 0 K. The DFT code relaxes the crystal and each strained cell's atoms, and gives the stresses. Our own scripts combine them and fit the constants."}, "notes": ["The DFT code strained the relaxed crystal in HSE06+D3. Its stresses are corrected for a coarse k-mesh by runs of r²SCAN+rVV10."], "structure": {"cell": {"a": 4.601, "c": 3.035}, "sites": [["Mg", "2a", 0, 0, 0], ["F", "4f", 0.303, 0.303, 0]], "relaxed_in": "HSE06+D3", "starting_structure": "a measured one from the Crystallography Open Database"}, "values": {"bulk_modulus_in_HSE06+D3_in_GPa": 107, "shear_modulus_in_HSE06+D3_in_GPa": 55, "Young's_modulus_in_HSE06+D3_in_GPa": 142}, "notes_on_the_results": {"notes": ["Elastic constants in GPa (atoms relaxed under strains of about 1%, x along a and y in the plane of a and b): C₁₁ = 145, C₁₂ = 97.7, C₁₃ = 66.6, C₃₃ = 212, C₄₄ = 57.3, C₆₆ = 104.", "A polycrystal, by Hill's mean: bulk modulus 107 GPa, shear modulus 55.4 GPa, Young's modulus 142 GPa, Poisson's ratio 0.28.", "Held at the hybrid's lattice and not its own, and with its atoms relaxed, r²SCAN+rVV10 gives a bulk modulus of 109 GPa and a shear modulus of 54.9 GPa."]}, "run_times": {"this_calculation": ["r²SCAN+rVV10 relaxation in a fixed cell for the elastic constants, 3 runs (6 atoms, 300 k-points, 3 steps): 10 to 14 s each on 4 vCPUs (Intel Xeon), summing to 37 s.", "r²SCAN+rVV10 relaxation in a fixed cell for the elastic constants, 2 runs (6 atoms, 300 k-points): 8 s (4 steps) and 24 s (5 steps) on 16 vCPUs (Intel Xeon).", "HSE06+D3 relaxation in a fixed cell for the elastic constants, 4 runs (6 atoms, 54 k-points): from 8 s (2 steps) to 30 s (3 steps) on 16 vCPUs (Intel Xeon), summing to 61 s.", "r²SCAN+rVV10 single point for the elastic constants, 8 runs (6 atoms): from 2 s (54 k-points) to 5 s (300 k-points) on 4 vCPUs (Intel Xeon), summing to 26 s.", "Together these used 29 vCPU-minutes."]}}